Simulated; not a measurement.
{"formula": "Ca3Mg2Fe(CO3)6", "space_group": "P-1", "property": "electric field gradients and quadrupole couplings", "method": {"name": "r²SCAN+U (U = 2.5 eV on Fe)", "program": "dft", "known_error": "In our tests on 74 crystals, none a known magnet or with a U, 83 quadrupole couplings lay typically 10% from the measured ones, but small ones can be far off, and in four salts with nearly degenerate d orbitals Fe's Mössbauer splittings were mostly 1.6 to 3 times too large."}, "notes": ["The gradients are for atoms at rest. Vzz is the tensor's principal value of largest size. A coupling is the size of eQVzz/h, for the isotope's tabulated quadrupole moment Q (Stone, IAEA, INDC(NDS)-0833, 2021). A site's number counts its element's sites in the structure's order.", "The gradients are those of the magnetic state, whose order, uneven filling of the orbitals or slight distortion can give a site a gradient or an asymmetry that the structure's symmetry forbids. Where it makes a site's atoms differ, the largest is given. An NQR line leaves out the hyperfine field of that order, which would split it.", "The remaining notes are on the crystal's structure and ground state.", "In our tests on oxides, the gap in r²SCAN with a U missed measured ones by 0.5 eV on average, and was about as often too wide as too narrow.", "r²SCAN+U can choose the wrong magnetic order, or give one to a crystal that really has none."], "caution": "Some of these results are doubtful; see the notes after them.", "structure": {"cell": {"a": 4.819, "b": 6.019, "c": 12.374, "alpha": 100.4, "beta": 89.61, "gamma": 113.69}, "sites": [["Ca", "1a", 0, 0, 0], ["Ca", "2i", 0.345, 0.6661, 0.6697], ["Mg", "2i", 0.3316, 0.6682, 0.166], ["Fe", "1b", 0, 0, 0.5], ["C", "2i", 0.0127, 0.0151, 0.7496], ["C", "2i", 0.3234, 0.6466, 0.9192], ["C", "2i", 0.3368, 0.6867, 0.4134], ["O", "2i", 0.0678, 0.9089, 0.6574], ["O", "2i", 0.0721, 0.691, 0.4225], ["O", "2i", 0.1254, 0.5664, 0.8367], ["O", "2i", 0.2113, 0.0989, 0.8322], ["O", "2i", 0.2457, 0.9711, 0.2393], ["O", "2i", 0.2648, 0.7439, 0.0129], ["O", "2i", 0.4063, 0.5995, 0.3198], ["O", "2i", 0.4155, 0.3617, 0.0932], ["O", "2i", 0.4756, 0.2383, 0.5014]], "relaxed_in": "r²SCAN+U (U = 2.5 eV on Fe)", "starting_structure": "a calculated one from the Materials Project"}, "values": {"sites": {"Ca1": {"Vzz_1e21_V_per_m2": -1.69, "asymmetry": 0.11, "isotope": "43Ca", "quadrupole_coupling_size_MHz": 1.66, "highest_NQR_line_MHz": 0.356}, "Ca2": {"Vzz_1e21_V_per_m2": -1.71, "asymmetry": 0.13, "isotope": "43Ca", "quadrupole_coupling_size_MHz": 1.69, "highest_NQR_line_MHz": 0.361}, "Mg": {"Vzz_1e21_V_per_m2": -0.166, "asymmetry": 0.43, "Vzz_axis": "at 50° to its shortest bond (to O)", "isotope": "25Mg", "quadrupole_coupling_size_MHz": 0.798, "highest_NQR_line_MHz": 0.232}, "Fe": {"Vzz_1e21_V_per_m2": 19.0, "asymmetry": 0.15}, "C1": {"Vzz_1e21_V_per_m2": 3.1, "asymmetry": 0.01}, "C2": {"Vzz_1e21_V_per_m2": 3.16, "asymmetry": 0.01}, "C3": {"Vzz_1e21_V_per_m2": 3.08, "asymmetry": 0.07}, "O1": {"Vzz_1e21_V_per_m2": 12.2, "asymmetry": 0.98, "isotope": "17O", "quadrupole_coupling_size_MHz": 7.55, "highest_NQR_line_MHz": 2.0}, "O2": {"Vzz_1e21_V_per_m2": 12.4, "asymmetry": 0.92, "isotope": "17O", "quadrupole_coupling_size_MHz": 7.67, "highest_NQR_line_MHz": 2.05}, "O3": {"Vzz_1e21_V_per_m2": 12.3, "asymmetry": 0.94, "isotope": "17O", "quadrupole_coupling_size_MHz": 7.64, "highest_NQR_line_MHz": 2.04}, "O4": {"Vzz_1e21_V_per_m2": 12.4, "asymmetry": 0.93, "isotope": "17O", "quadrupole_coupling_size_MHz": 7.68, "highest_NQR_line_MHz": 2.05}, "O5": {"Vzz_1e21_V_per_m2": 12.4, "asymmetry": 0.91, "isotope": "17O", "quadrupole_coupling_size_MHz": 7.65, "highest_NQR_line_MHz": 2.05}, "O6": {"Vzz_1e21_V_per_m2": 12.3, "asymmetry": 0.94, "isotope": "17O", "quadrupole_coupling_size_MHz": 7.63, "highest_NQR_line_MHz": 2.04}, "O7": {"Vzz_1e21_V_per_m2": 12.3, "asymmetry": 0.93, "isotope": "17O", "quadrupole_coupling_size_MHz": 7.63, "highest_NQR_line_MHz": 2.04}, "O8": {"Vzz_1e21_V_per_m2": 12.4, "asymmetry": 0.93, "isotope": "17O", "quadrupole_coupling_size_MHz": 7.65, "highest_NQR_line_MHz": 2.05}, "O9": {"Vzz_1e21_V_per_m2": 12.2, "asymmetry": 0.96, "isotope": "17O", "quadrupole_coupling_size_MHz": 7.54, "highest_NQR_line_MHz": 2.01}}}, "ground_state": {"method": "r²SCAN+U", "program": "dft", "energy_above_hull_meV_per_atom": 0, "magnetic_order": "antiferromagnetic"}, "notes_on_the_results": {"notes": ["Where the asymmetry is near 1, Vzz's sign and axis say little.", "The remaining notes are on the crystal's structure and ground state.", "The electrons with a U may settle in several states, and this is the lowest that a search found in this cell."]}, "run_times": {"this_property": ["r²SCAN+U single point with electric field gradients (60 atoms, 72 k-points, spin-polarised): 2.5 min on 16 vCPUs (AMD EPYC)."]}}